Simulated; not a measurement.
{"formula": "CsRbAuF6", "space_group": "Cm", "property": "Bader charges", "method": {"name": "r²SCAN, with Bader's analysis of the density", "program": "our DFT code", "known_error": "In our tests on over 100 crystals, our DFT code's and VASP's mean charges of an element differed by 0.01 e in the median, and by about 0.3 e at most, in perchlorates, where our DFT code's match a calculation with all the electrons."}, "notes": ["Sites are numbered by element in the order of the structure's list, and are given only where an element's atoms differ by 0.05 e or more.", "A Bader charge is not an oxidation state: in a salt it's usually smaller, and in an alloy it also counts how the atoms share the space.", "Our own script averages the atoms' charges, and gives any maximum of the density on a bond between two like atoms of a non-metal or metalloid to those atoms.", "The values leave out spin–orbit coupling.", "The remaining notes are on the crystal's structure and ground state.", "r²SCAN can choose the wrong magnetic order, or give one to a crystal that really has none."], "caution": "The crystal's structure or ground state is in some doubt; see the notes after the results.", "values": {"mean_charges_e": {"Cs": 0.94, "Rb": 0.93, "Au": 1.86, "F": -0.62}, "charges_of_unlike_sites_e": {"F1": -0.68, "F2": -0.67, "F3": -0.6, "F4": -0.6}, "mean_basin_volumes_Å3": {"Cs": 31.6, "Rb": 25.8, "Au": 13.2, "F": 15.3}}, "structure": {"cell": {"a": 10.976, "b": 6.035, "c": 4.908, "beta": 89.87}, "sites": [["Cs", "2a", 0, 0, 0], ["Rb", "2a", 0.344, 0, 0.5746], ["Au", "2a", 0.6712, 0, 0.2918], ["F", "2a", 0.497, 0, 0.0806], ["F", "2a", 0.8409, 0, 0.5132], ["F", "4b", 0.1006, 0.2684, 0.5169], ["F", "4b", 0.2435, 0.2665, 0.0711]], "relaxed_in": "r²SCAN", "starting_structure": "a calculated one from the Alexandria database"}, "ground_state": {"method": "r²SCAN", "program": "our DFT code", "energy_above_hull_meV_per_atom": 6, "magnetic_order": "antiferromagnetic"}, "notes_on_the_results": {"notes": ["The remaining notes are on the crystal's structure and ground state.", "Without a U, the gap in r²SCAN of a compound with moments on an open d shell can be several times too narrow."]}, "run_times": {"this_property": ["Our DFT code, r²SCAN single point with Bader charges (18 atoms, 120 k-points, spin-polarised): 77 s on 16 vCPUs (Intel Xeon)."]}}